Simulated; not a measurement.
{"formula": "Ca2MgO3", "space_group": "P-3m1", "property": "Seebeck coefficient against doping and temperature", "of": {"carriers": "electrons"}, "method": {"name": "Boltzmann equation at a constant relaxation time, on r²SCAN's bands with spin–orbit coupling", "program": "The DFT code and BoltzTraP2 26.3.1", "known_error": "In our only tests with gaps over 1 eV in r²SCAN, on three oxides and TiCoSb, whose gaps reach 2.2 eV, it fell short of all 14 measured coefficients, typically by a third."}, "notes": ["BoltzTraP2 interpolated the bands from 212 k-points that symmetry leaves distinct, and misses further points near the edges by about 1 meV.", "Each mass is that of one parabolic band with as many electrons and the same conductivity or Seebeck coefficient.", "The values without an axis are for grains of all orientations side by side.", "While one sign of carrier conducts, the coefficient depends on how the relaxation time changes with energy, and not on its length. The second set of values has scattering in proportion to the density of states, which in doped crystals missed measurements by more, nearly always falling short, and sometimes had the wrong sign.", "The highest power factor is sought among the dopings of 10¹⁷ to 10²¹ per cm³ that give the coefficient the carriers' own sign, and leave the Fermi level within 0.5 eV of the gap.", "Doping only moves the Fermi level in the static crystal's bands, which is crude at 10²¹ per cm³. Phonon drag and polarons are left out, and whether the crystal can be so doped or so heated isn't calculated.", "The remaining notes are on the crystal's structure and ground state.", "The gap in r²SCAN is typically 20 to 30% too narrow, by our tests."], "values": {"net_doping_per_cm3": [1e+18, 1e+19, 1e+20, 1e+21], "seebeck_coefficient_microvolt_per_K": {"300 K": [-557, -360, -174, -51], "600 K": [-649, -451, -258, -97], "900 K": [-703, -505, -309, -133]}, "seebeck_coefficient_with_scattering_by_density_of_states_microvolt_per_K": {"300 K": [-506, -310, -133, -24], "600 K": [-596, -399, -207, -58], "900 K": [-649, -451, -257, -92]}, "seebeck_coefficient_by_axis_microvolt_per_K": {"a": {"300 K": [-559, -362, -176, -55], "600 K": [-654, -456, -262, -103], "900 K": [-710, -512, -316, -141]}, "c": {"300 K": [-552, -355, -169, -35], "600 K": [-633, -435, -240, -64], "900 K": [-673, -474, -277, -89]}}, "conductivity_over_relaxation_time_1e18_per_ohm_m_s": {"300 K": [0.04, 0.4, 3.9, 36], "600 K": [0.038, 0.38, 3.8, 35], "900 K": [0.036, 0.36, 3.6, 33]}, "conductivity_over_relaxation_time_by_axis_1e18_per_ohm_m_s": {"a": {"300 K": [0.046, 0.46, 4.6, 44], "600 K": [0.045, 0.45, 4.5, 43], "900 K": [0.044, 0.44, 4.4, 42]}, "c": {"300 K": [0.027, 0.27, 2.6, 20], "600 K": [0.024, 0.24, 2.3, 18], "900 K": [0.021, 0.2, 2.0, 15]}}, "fermi_level_above_the_conduction_band_bottom_eV": {"300 K": [-0.1, -0.04, 0.03, 0.21], "600 K": [-0.26, -0.14, -0.01, 0.19], "900 K": [-0.44, -0.26, -0.08, 0.17]}, "conductivity_mass_in_electron_masses": {"300 K": [0.71, 0.71, 0.72, 0.79], "600 K": [0.74, 0.74, 0.75, 0.81], "900 K": [0.78, 0.78, 0.79, 0.85]}, "seebeck_mass_in_electron_masses": {"300 K": [1.6, 1.6, 1.7, 1.7], "600 K": [1.7, 1.7, 1.7, 1.7], "900 K": [1.7, 1.7, 1.7, 1.7]}, "highest_power_factor_over_relaxation_time_1e10_W_per_m_K2_s": {"300 K": 13, "600 K": 34, "900 K": 59}, "doping_at_that_power_factor_per_cm3": {"300 K": 2e+20, "600 K": 5e+20, "900 K": 8e+20}, "seebeck_coefficient_at_that_power_factor_microvolt_per_K": {"300 K": -130, "600 K": -135, "900 K": -146}, "gap_of_these_bands_eV": 4.59}, "structure": {"cell": {"a": 3.257, "c": 7.999}, "sites": [["Ca", "2d", "1/3", "2/3", 0.323], ["Mg", "1a", 0, 0, 0], ["O", "1b", 0, 0, 0.5], ["O", "2d", "1/3", "2/3", 0.8536]], "relaxed_in": "r²SCAN", "starting_structure": "a calculated one from the Open Quantum Materials Database"}, "ground_state": {"method": "r²SCAN", "program": "dft", "energy_above_hull_meV_per_atom": 80, "magnetic_order": "none"}, "notes_on_the_results": {"notes": ["The bands have a gap of 4.59 eV, against a gap of 4.60 eV without spin–orbit coupling.", "Within 0.3 eV of their bottom, the conduction bands have minima at M (3 valleys). Valleys with a barrier of under 15 meV between them count as one."]}, "run_times": {"this_property": ["r²SCAN+SOC single point with band energies, 2 runs (6 atoms, 144 k-points): 9 s (bands at 69 k-points) and 9 s (bands at 120 k-points) on 16 vCPUs (AMD EPYC).", "r²SCAN+SOC single point with band energies (6 atoms, 144 k-points, bands at 63 k-points): 8 s on 4 vCPUs (AMD EPYC).", "BoltzTraP2, band interpolation and Boltzmann transport (6 atoms, 8 bands, 212 irreducible k-points): 8 s on 4 vCPUs (Intel Xeon).", "BoltzTraP2, band interpolation and search for valleys (6 atoms, 8 bands, 212 irreducible k-points): 4 s on 4 vCPUs (Intel Xeon).", "Together these used 6.1 vCPU-minutes."]}}